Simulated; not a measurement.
{"formula": "Rb2PbBr3Cl", "space_group": "Immm", "property": "refractive index and optical absorption", "method": {"name": "r²SCAN+rVV10 by independent particles, moved to HSE06's gap, without excitons, local fields, phonons or spin–orbit coupling", "program": "dft", "known_error": "In our tests on 54 crystals with direct gaps over 1.2 eV, it missed the refractive index measured below the gap by 3% on average, while Abbe numbers were about a quarter too high, and absorption near the edge was often only half the measured."}, "notes": ["If p, d or f levels of Pb form a band edge, spin–orbit coupling mixes them, which can shrink the spread between polarisations.", "The onsets share the error of HSE06's gap. In our tests on ten halides of Tl or Pb, HSE06 without spin–orbit coupling missed the measured gap by 0.3 eV on average, either way.", "If this is a halide perovskite, its gap with the coupling is far too narrow: in our tests by 0.5 eV with germanium, and in static cubic cells by 1.1 to 2.1 with tin and 1.5 with lead.", "Coordinates of k are in the reciprocal axes of the conventional cell.", "The remaining notes are on the crystal's structure and ground state.", "Without spin–orbit coupling, the gap in r²SCAN+rVV10 of a halide of Tl or Pb is typically about 10% too narrow.", "With spin–orbit coupling a gap in r²SCAN+rVV10 is usually too narrow, so it needn't be nearer the real one than the gap without."], "caution": "Some of these results are doubtful; see the notes after them.", "values": {"refractive_index_at_long_wavelengths": 1.85, "electronic_permittivity": 3.41, "refractive_index_at_589_nm": 1.94, "refractive_index_at_589_nm_by_polarisation": {"along a": 1.89, "along b": 2.04, "along c": 1.89}, "birefringence_at_long_wavelengths": 0.094, "birefringence_at_589_nm": 0.155, "abbe_number": 9.2, "onset_of_direct_absorption_at_1_per_μm_eV": 2.87, "onset_above_band_gap_eV": 0.0, "onset_of_direct_absorption_at_10_per_μm_eV": 3.59, "direct_absorption_at_589_nm_per_μm": 0, "efficiency_of_an_ideal_solar_cell_0.5_μm_thick_by_direct_absorption_percent": 6.1}, "structure": {"cell": {"a": 5.575, "b": 5.806, "c": 17.315}, "sites": [["Rb", "4i", 0, 0, 0.3638], ["Pb", "2a", 0, 0, 0], ["Br", "2d", 0.5, 0, 0.5], ["Br", "4i", 0, 0, 0.1719], ["Cl", "2b", 0, 0.5, 0.5]], "relaxed_in": "r²SCAN+rVV10", "starting_structure": "a calculated one from the Alexandria database"}, "ground_state": {"method": "r²SCAN+rVV10", "program": "dft", "energy_above_hull_meV_per_atom": 68, "magnetic_order": "none"}, "notes_on_the_results": {"notes": ["Every transition is moved up by 0.33 eV, which makes the least direct gap 2.87 eV, as in HSE06. That is also its band gap.", "The transition across r²SCAN+rVV10's least direct gap, at the zone-boundary point k = (0.5, 0.5, 0), is allowed: its Kane energy 2|p|²/m is 4.57 eV, as a mean over polarisations (0.22 along a, 13 along b and 0.00 along c).", "Some polarisation reaches 1 per μm at 2.87 eV, and at 4.04 eV all of them do, a spread of 1.17 eV. By axis, it is first reached at 3.10 eV along a, 2.87 eV along b and 4.04 eV along c.", "Up to 10 eV, the mean ε₂, smoothed by 0.1 eV, has 5 peaks, of which the lowest in energy and the most prominent are 1.6 at 4.1 eV, 4.8 at 5.5 eV, 2.7 at 7.8 eV and 3.3 at 8.9 eV.", "Sunlight (AM1.5G) offers 2.6 mA/cm² above the band gap of 2.87 eV, of which a film 500 nm thick on a mirror, with no reflection at its front, absorbs 2.6. With only the radiative loss of a perfect absorber with that gap, a film's efficiency would be 6.1%.", "Spin–orbit coupling, which is left out, narrows the least direct gap by 0.83 eV, and may move the onsets by as much. The absorption at 589 nm could then be much stronger. The Abbe number would be lower, with the edge so near to blue light. A solar cell's efficiency could be far from this one."]}, "run_times": {"this_property": ["HSE06 single point with band energies (7 atoms, 32 k-points, bands at 1 k-point): 10 s on 16 vCPUs (Intel Xeon).", "r²SCAN+rVV10 single point with independent-particle optics (7 atoms, 64 k-points, 78 bands, k·p interpolation between the k-points): 58 s on 4 vCPUs (Intel Xeon).", "r²SCAN+rVV10 single point with independent-particle optics (7 atoms, 64 k-points, 1 k-point for the optics, 19 empty bands): 30 s on 4 vCPUs (Intel Xeon).", "Together these used 8.5 vCPU-minutes."]}}